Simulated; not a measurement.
{"formula": "CaZnSi2O6", "space_group": "C2/c", "property": "point defect", "of": {"defect": "F on O's site", "site": ["O", "8f", 0.1396, 0.2492, 0.6775]}, "method": {"name": "r²SCAN supercell at one k-point, searched from several starting structures in PBEsol, corrected for its size, and set against HSE06's band edges", "program": "VASP 6.6.1, with our DFT code for the band edges and the permittivity, and pydefect 0.10.1 for the correction", "known_error": "Twenty donors' levels were 0.15 eV from measured ones on average, but the seven deeper than 0.1 eV were 0.4 off and the worst 1.4; formation energies were 0.5 eV off for Schottky and Frenkel pairs, nearly all in halides, and a like calculation of neutral oxygen vacancies was 0.8 eV off."}, "notes": ["The remaining notes are on the crystal's structure and ground state.", "The gap in r²SCAN is typically 20 to 30% too narrow, by our tests."], "caution": "Some of these results are doubtful; see the notes after them.", "structure": {"cell": {"a": 9.815, "b": 8.95, "c": 5.256, "beta": 105.93}, "sites": [["Ca", "4e", 0, 0.2009, 0.25], ["Zn", "4e", 0, 0.5943, 0.25], ["Si", "8f", 0.2136, 0.0927, 0.7699], ["O", "8f", 0.1164, 0.4111, 0.1439], ["O", "8f", 0.1396, 0.2492, 0.6775], ["O", "8f", 0.1499, 0.0186, 0.005]], "relaxed_in": "r²SCAN", "starting_structure": "a measured one from the Crystallography Open Database"}, "values": {"host_band_gap_eV": 6.17, "stable_charges": [1, -1], "transition_levels": [{"charges": "+1/-1", "above_valence_band_eV": 5.12, "below_conduction_band_eV": 1.05}], "formation_energy_with_fermi_level_at_valence_band_top_eV": {"+1": -2.44, "-1": 7.81}, "formation_energy_with_fermi_level_in_mid_gap_eV": 0.65, "growth_for_these_energies": {"favours_the_defect": "most", "chemical_potentials_from_elements_at_0_K_eV": {"F": -4.4, "O": -3.39}, "in_equilibrium_with": ["the phases into which the crystal would decompose, in its place", "elemental Zn", "solid SiO₂ from the Materials Project", "solid CaSiO₃ from the Materials Project", "solid Zn₂SiO₄ from the Materials Project", "solid CaF₂ from the Materials Project"]}}, "ground_state": {"method": "r²SCAN", "program": "our DFT code", "energy_above_hull_meV_per_atom": 10, "magnetic_order": "none"}, "notes_on_the_results": {"notes": ["Charges from +1 to −1 were calculated, in a supercell of 80 atoms whose images lie 9.8 Å apart. There, at one mean-value k-point, away from Γ, VASP relaxed 13 defect structures with PBEsol, and then, with r²SCAN, the best at each charge that the defect held. A relaxation stops, often at its first step in the second functional, once it is predicted to gain under 4 meV more in the first or 8 meV in the second, and that gain is counted. One that runs out of steps may have up to 50 meV left. The size correction (after Kumagai and Oba) uses a static permittivity of 8.1 to 10.8 by axis. Of three sites it is on the one that is lowest at a charge of +1, by 0.40 and 1.55 eV in PBEsol. Its other charges were started only there, and on another site its levels may differ.", "Aligned by the mean electrostatic potential, HSE06's valence-band top lies 0.92 eV below r²SCAN's, and its conduction-band bottom 0.29 eV above r²SCAN's, whose gap is 4.97 eV with the supercell's settings. Unless it is said below, a deep level stays put while those edges move, so its depth changes by that edge's shift.", "The level (+1/−1) takes more than one electron at once (negative U), and there the charge 0 lies 0.45 eV higher with its electron self-trapped (and its self-interaction taken out).", "At a charge of +1, it has 1 Si at 1.64 Å, 1 Zn at 2.47 Å and 1 Ca at 2.50 Å, where O had 1 Si at 1.59 Å, 1 Zn at 2.07 Å and 1 Ca at 2.33 Å. At a charge of −1, it has 2 Si at 1.96 to 2.29 Å, 2 O at 2.35 Å and 2 Ca at 2.43 to 2.48 Å, where O had 1 Si at 1.59 Å, 1 Zn at 2.07 Å and 1 Ca at 2.33 Å (of which 1 Zn is now 2.77 Å away), and lies 1.6 Å off the site, and one O atom has moved 0.8 Å away from the defect's site.", "These energies put the crystal 10 meV per atom above its competing phases of other formulas, which is within the functional's error, so it is taken as level with them, which narrows the chemical potentials' range or fixes them.", "The following capture's numbers are only for information, and aren't settled, since one of its two states is never stable. At a charge of 0 the defect can capture a hole from the valence-band top, which frees 5.57 eV. The atoms then move, by 4.2 amu^½ Å in mass-weighted distance, and give 2.04 eV to phonons, so the emission peaks at 3.53 eV. Of that relaxation, 0.45 eV is the correction for the cell's size, mostly for the ions' polarisation beyond it. The motion and its forces are only those within the cell. By the forces that set off that motion, the phonons' mean energy is 52 meV, and so the Huang–Rhys factor is 39. That makes the band 0.77 eV wide at half its height in the cold, and 0.88 eV at 300 K. The two states' parabolas cross 1.5 eV up, which is the classical barrier to capture without light. Any error in HSE06's gap passes into these energies. This capture is at the level (+1/0), 5.57 eV above the valence-band top and 0.60 eV below the conduction-band bottom. That isn't among the levels above, since the state at a charge of 0 misses being stable by 0.45 eV where it comes nearest. In that state the electron traps itself. 45% of its orbital is on one Zn, with 25% in all on three O and 7% on one Ca nearby. The Zn's 5 bonds to O, of 2.01 to 2.10 Å, lengthen by between 0.09 and 0.28 Å. The Zn moves 0.32 Å relative to those neighbours.", "With the Fermi level at the valence-band top, the formation energy is 3.13 eV at a charge of 0. By these runs that charge is never stable.", "F₂ and O₂ are taken as no richer than at 1000 K and 1 bar, and all else is at 0 K. With the Fermi level less than 2.44 eV above the valence-band top its energy is below zero, so it would form until it had pushed the Fermi level back.", "Only the nearest neighbours are listed, so longer bonds may be left out. HSE06 often makes so wide a gap too narrow, by a few tenths of an eV or, in the widest, by over 2 eV, so levels may lie further from one edge or both than is given, and one just inside the true gap may be missed. The edges' error also passes into the formation energies of charged states, and of those with a shallow or localised carrier."]}, "run_times": {"this_property": ["Our DFT code, r²SCAN single point (20 atoms, 45 k-points): 12 s on 4 vCPUs (AMD EPYC).", "Our DFT code, HSE06 single point with band energies (20 atoms, 30 k-points, bands at 2 k-points): 49 s on 16 vCPUs (AMD EPYC).", "Our DFT code, r²SCAN single point with band energies (20 atoms, 90 k-points, bands at 4 k-points): 29 s on 4 vCPUs (AMD EPYC).", "Our DFT code, r²SCAN DFPT Γ-point phonons, permittivity and Born charges with their ground state (20 atoms, 45 k-points, further k-points of its own for the field's response): 28 s on 16 vCPUs (AMD EPYC).", "pydefect, finite-size charge corrections, 15 runs: 2 to 3 s each on 4 vCPUs (AMD EPYC), summing to 43 s.", "Its runs, timed or not, include those on the perfect crystal, and any on an element, but not those behind its hull of competing phases."]}}